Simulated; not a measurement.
{"formula": "La3YTi4O14", "space_group": "R-3m", "property": "phonon spectrum", "method": {"name": "harmonic phonons by finite displacements in r²SCAN", "program": "Our DFT code for the forces and phonopy 4.13 for the interpolation, with our own scripts for the force constants and sums", "known_error": "In our tests of r²SCAN, 11 of 136 crystals with a measured structure had an imaginary mode, and in 7 crystals whose lowest mode was at 20i to 73i cm⁻¹, VASP's lay within 9 cm⁻¹ of it."}, "notes": ["The force constants are from frozen waves at 4 distinct wavevectors, on a superlattice that is at least 14 Å across.", "The LO–TO splitting is from Born charges and ε∞ found by perturbation theory in our DFT code with r²SCAN.", "The zone's boundary is listed only where a wave doubles the cell.", "The dispersion's lines are in the reciprocal axes of the conventional cell, and run from Γ up to the wave that doubles the primitive cell. A point with * is interpolated, which is least sure for the lowest branches, and can make a real mode imaginary. At ζ = 0 the longitudinal modes have their shift for that direction.", "A negative frequency is an imaginary one.", "Wavevectors q are in the reciprocal axes of the conventional cell.", "The remaining notes are on the crystal's structure and ground state.", "In a wide-gap oxide of Ti, V, Nb, Ta, Mo or W, the gap in r²SCAN is typically 0 to 15% below the measured edge of absorption, by our tests."], "caution": "Some of these results are doubtful; see the notes after them.", "structure": {"cell": {"a": 7.314, "c": 17.926}, "sites": [["La", "9d", 0.5, 0, 0.5], ["Y", "3a", 0, 0, 0], ["Ti", "3b", 0, 0, 0.5], ["Ti", "9e", 0.5, 0, 0], ["O", "6c", 0, 0, 0.1188], ["O", "18h", 0.1321, 0.8679, 0.441], ["O", "18h", 0.134, 0.866, 0.6902]], "relaxed_in": "r²SCAN", "starting_structure": "a calculated one from the Materials Project"}, "values": {"has_imaginary_modes": true, "most_imaginary_frequency_cm-1": -86, "most_imaginary_at": "q = (0, 0, 3/2)", "highest_frequency_cm-1": 760, "optical_frequencies_at_gamma_cm-1": [-86, -85, -85, -73, -73, -35, -35, 12, 57, 80, 80, 122, 122, 144, 153, 153, 166, 200, 200, 230, 246, 246, 270, 270, 273, 273, 283, 287, 287, 304, 304, 311, 314, 314, 338, 338, 338, 350, 399, 399, 425, 425, 425, 427, 448, 448, 463, 484, 492, 492, 500, 503, 506, 506, 512, 512, 524, 548, 548, 594, 734, 734, 735], "frequencies_at_zone_boundary_cm-1": {"q = (0, 0, 3/2)": [-86, -79, -79, -64, -64, 59, 73, 73, 97, 97, 119, 136, 136, 153, 153, 204, 208, 217, 217, 220, 220, 236, 240, 240, 240, 260, 260, 271, 272, 272, 281, 282, 320, 320, 322, 331, 331, 344, 344, 355, 382, 382, 401, 401, 410, 414, 414, 419, 430, 445, 445, 473, 485, 520, 520, 522, 523, 523, 562, 562, 573, 598, 662, 738, 738, 753], "q = (0, 1/2, 1)": [-82, -62, -50, -32, 66, 76, 88, 89, 111, 116, 127, 135, 144, 165, 199, 199, 211, 218, 228, 231, 233, 238, 240, 242, 244, 259, 261, 269, 272, 274, 302, 306, 323, 325, 331, 332, 332, 340, 340, 360, 361, 367, 391, 392, 397, 402, 411, 416, 422, 434, 441, 475, 500, 505, 513, 520, 527, 532, 555, 566, 588, 595, 705, 705, 746, 747], "q = (1/2, 0, 1/2)": [-80, -71, -36, -21, -13, 66, 78, 82, 84, 92, 118, 126, 135, 164, 168, 172, 194, 197, 198, 211, 220, 229, 234, 235, 244, 269, 273, 278, 291, 293, 296, 303, 304, 311, 321, 322, 329, 346, 351, 353, 371, 385, 393, 394, 407, 411, 411, 431, 434, 449, 462, 465, 492, 510, 520, 524, 524, 528, 547, 557, 577, 597, 658, 738, 739, 751]}, "dispersion_cm-1": {"(ζ, 0, 0)": {"ζ = 0": [-86, -85, -74, -73, -52, -35, 0, 0, 0, 12, 57, 75, 80, 100, 122, 140, 144, 153, 166, 198, 200, 230, 246, 246, 262, 270, 272, 273, 283, 287, 287, 304, 304, 311, 314, 314, 320, 338, 339, 350, 385, 399, 425, 425, 425, 427, 448, 448, 463, 484, 492, 492, 500, 503, 504, 506, 512, 512, 524, 548, 548, 594, 682, 734, 734, 735], "ζ = 3/4*": [-80, -68, -44, 59, 69, 76, 77, 81, 98, 120, 137, 142, 144, 164, 165, 171, 171, 194, 209, 214, 218, 223, 238, 246, 246, 255, 259, 263, 277, 286, 292, 300, 302, 309, 311, 327, 337, 343, 347, 360, 367, 378, 404, 407, 408, 418, 424, 428, 431, 437, 448, 473, 488, 513, 520, 521, 523, 528, 556, 560, 577, 596, 673, 725, 740, 756], "ζ = 1*": [-86, -80, -80, -66, -66, 58, 66, 66, 93, 93, 108, 131, 131, 152, 152, 171, 193, 198, 198, 214, 214, 230, 230, 241, 247, 255, 257, 257, 275, 275, 291, 308, 308, 314, 317, 321, 321, 348, 359, 359, 387, 387, 405, 405, 415, 422, 424, 424, 433, 455, 455, 472, 485, 517, 517, 521, 521, 522, 560, 560, 560, 597, 671, 737, 737, 750], "ζ = 3/2": [-82, -62, -50, -32, 66, 76, 88, 89, 111, 116, 127, 135, 144, 165, 199, 199, 211, 218, 228, 231, 233, 238, 240, 242, 244, 259, 261, 269, 272, 274, 302, 306, 323, 325, 331, 332, 332, 340, 340, 360, 361, 367, 391, 392, 397, 402, 411, 416, 422, 434, 441, 475, 500, 505, 513, 520, 527, 532, 555, 566, 588, 595, 705, 705, 746, 747]}, "(ζ, ζ, 0)": {"ζ = 0": [-86, -85, -74, -73, -52, -35, 0, 0, 0, 12, 57, 75, 80, 100, 122, 140, 144, 153, 166, 198, 200, 230, 246, 246, 262, 270, 272, 273, 283, 287, 287, 304, 304, 311, 314, 314, 320, 338, 339, 350, 385, 399, 425, 425, 425, 427, 448, 448, 463, 484, 492, 492, 500, 503, 504, 506, 512, 512, 524, 548, 548, 594, 682, 734, 734, 735], "ζ = 1/3*": [-67, -60, -30, 69, 75, 81, 81, 90, 118, 120, 129, 149, 162, 164, 171, 187, 194, 206, 214, 229, 230, 243, 245, 247, 251, 255, 258, 271, 272, 289, 289, 298, 303, 306, 308, 329, 338, 340, 349, 353, 365, 372, 395, 408, 408, 411, 416, 417, 426, 434, 439, 472, 497, 503, 518, 525, 527, 527, 549, 573, 579, 597, 677, 714, 743, 760], "ζ = 1/2": [-82, -62, -50, -32, 66, 76, 88, 89, 111, 116, 127, 135, 144, 165, 199, 199, 211, 218, 228, 231, 233, 238, 240, 242, 244, 259, 261, 269, 272, 274, 302, 306, 323, 325, 331, 332, 332, 340, 340, 360, 361, 367, 391, 392, 397, 402, 411, 416, 422, 434, 441, 475, 500, 505, 513, 520, 527, 532, 555, 566, 588, 595, 705, 705, 746, 747]}, "(0, 0, ζ)": {"ζ = 0": [-86, -85, -85, -73, -73, -35, -35, 0, 0, 0, 57, 80, 80, 98, 122, 122, 153, 153, 157, 200, 200, 219, 246, 246, 270, 270, 273, 273, 283, 286, 287, 304, 304, 311, 314, 314, 322, 339, 339, 350, 399, 399, 425, 425, 425, 427, 438, 448, 448, 484, 492, 492, 500, 501, 506, 506, 512, 512, 524, 548, 548, 594, 695, 734, 734, 735], "ζ = 3/4*": [-86, -81, -81, -69, -69, 55, 55, 58, 88, 88, 93, 126, 126, 143, 147, 147, 164, 164, 181, 206, 206, 231, 235, 235, 255, 259, 259, 265, 275, 275, 300, 307, 307, 312, 323, 323, 325, 344, 346, 346, 399, 399, 409, 409, 418, 424, 430, 430, 437, 467, 467, 472, 485, 514, 514, 518, 518, 523, 546, 557, 557, 596, 679, 736, 736, 746], "ζ = 5/4*": [-86, -79, -79, -65, -65, 58, 71, 71, 96, 96, 116, 134, 134, 153, 153, 195, 201, 212, 212, 223, 223, 233, 233, 242, 244, 257, 257, 257, 274, 274, 283, 298, 315, 315, 321, 321, 321, 353, 361, 361, 376, 376, 403, 403, 411, 417, 417, 420, 431, 447, 447, 473, 485, 519, 519, 522, 522, 522, 562, 562, 570, 598, 664, 738, 738, 753], "ζ = 3/2": [-86, -79, -79, -64, -64, 59, 73, 73, 97, 97, 119, 136, 136, 153, 153, 204, 208, 217, 217, 220, 220, 236, 240, 240, 240, 260, 260, 271, 272, 272, 281, 282, 320, 320, 322, 331, 331, 344, 344, 355, 382, 382, 401, 401, 410, 414, 414, 419, 430, 445, 445, 473, 485, 520, 520, 522, 523, 523, 562, 562, 573, 598, 662, 738, 738, 753]}}, "density_of_states": {"bin_width_cm-1": 40, "percent_of_modes": [1, 5, 5, 6, 5, 8, 8, 10, 7, 4, 10, 4, 5, 6, 4, 0, 1, 1, 4], "percent_imaginary": 4.4}, "mean_frequency_cm-1": null, "zero_point_energy_meV_per_atom": null, "vibrational_entropy_J_per_K_mol_atoms": null, "isochoric_heat_capacity_J_per_K_mol_atoms": null}, "ground_state": {"method": "r²SCAN", "program": "our DFT code", "energy_above_hull_meV_per_atom": 50, "magnetic_order": "none"}, "notes_on_the_results": {"notes": ["There are imaginary modes at 4 of the 4 wavevectors that were calculated. The lowest calculated mode is 86i cm⁻¹ at q = (0, 0, 3/2). It has 100% of its kinetic energy on Ti, and moves the atoms mostly perpendicular to c. Ti moves furthest. So the crystal would distort at 0 K, unless zero-point motion prevents it. Heat can make such a structure stable, which harmonic phonons can't show.", "The optical frequencies at Γ are without the shift of the longitudinal modes, which takes none above the highest.", "The sums over the modes don't count as values, since they need every mode to be real. With every imaginary mode, which is 4.4% of all, taken as a real one of the same size, the sums over the zone give a mean frequency of 325 cm⁻¹, a zero-point energy of 60.5 meV per atom, and at 298 K an entropy of 21.9 and a heat capacity of 19.8 J/(K·mol of atoms). The lowest gap in the spectrum runs from 598 to 658 cm⁻¹."]}, "run_times": {"this_property": ["Our DFT code, r²SCAN single point (22 atoms, 4×4×4 k-mesh): 14 s on 4 vCPUs (AMD EPYC).", "Our DFT code, r²SCAN single point, 69 runs: from 10 s (22 atoms, 4×4×4 k-mesh) to 39 s (44 atoms, 32 k-points) on 16 vCPUs (AMD EPYC), summing to 26 min.", "Our DFT code, r²SCAN DFPT permittivity and Born charges with their ground state (22 atoms, 50 k-points, further k-points of its own for the field's response): 22 s on 16 vCPUs (AMD EPYC).", "phonopy, phonon spectrum and thermal properties from given force constants (22 atoms): 8 s on 4 vCPUs (AMD EPYC).", "phonopy, phonon density of states from given force constants (22 atoms): 4 s on 4 vCPUs (AMD EPYC).", "phonopy, phonon dispersion from given force constants (22 atoms): 2 s on 4 vCPUs (AMD EPYC).", "Together these used 7.0 vCPU-hours."]}}